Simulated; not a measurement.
{"formula": "Sr3Fe2NbO9", "space_group": "P-3m1", "property": "orbital make-up of the electronic states", "method": {"name": "r²SCAN+U (U = 2.5 eV on Fe), with Löwdin's projections of the states", "program": "our DFT code", "known_error": "In our tests on eleven compounds of Cr to Ni, VASP's U, which acts on other orbitals than our DFT code's, gave the d states 1 to 9 points more of the valence edge, in one made the lowest empty state another band's, and moved the d states' centre up by up to 0.4 eV and the anion's p down by up to 0.6 in the five where those were compared, while another choice of orbitals often changes a share by 10 to 60% of itself."}, "notes": ["Our DFT code projects the states on free atoms' orbitals, made orthogonal by Löwdin's method, and our own script averages over energy, so counts and shares are approximate.", "A shell's centre is the mean energy of the middle 80% of its filled states, over all its element's atoms, and its marks are the means around their 10% and 90% points. Its count includes its share of the bonds, so a formally empty shell has one too.", "What a shell has below the lowest energy that is counted, as in the 2s bands of N, O and F, is left out, so its count can be short.", "Energies are from the Fermi level, and states are counted down to −12 eV. A shell may have gaps between its marks, so its centre is a mean and needn't be a level. Weight in a distant band can pull a mark far out, and the centre too.", "The U lowers the filled states of the shell that it acts on and raises the empty ones, so these figures depend on its size.", "Densities of states are of both spins, and are converged to about 5%, except beside narrow peaks and in dips. Those at the Fermi level are averaged over about 0.1 eV, so beside a steep edge they take in its tail.", "The rest of the states lies in shells that aren't named, such as most elements' outer s, or in no orbital, as between the atoms. Most metals' empty p shells aren't projected on, so their neighbours' counts and shares take in part of that weight.", "The empty d shell of Sr is projected on for the shares, and not for the counts.", "The d shell of Sr is wide enough to take in part of the neighbours' states, so its weight at the Fermi level can be too high.", "The remaining notes are on the crystal's structure and ground state.", "r²SCAN+U can choose the wrong magnetic order, or give one to a crystal that really has none."], "caution": "The crystal's structure or ground state is in some doubt; see the notes after the results.", "values": {"filled_shells": {"Fe 3d": {"electrons_per_atom": 5.6, "centre_eV": -6.51, "lower_mark_eV": -7.8, "upper_mark_eV": -2.8}, "Nb 4d": {"electrons_per_atom": 2.6, "centre_eV": -4.84, "lower_mark_eV": -6.3, "upper_mark_eV": -3.2}, "O 2p": {"electrons_per_atom": 5.1, "centre_eV": -3.19, "lower_mark_eV": -5.7, "upper_mark_eV": -1.5}}, "states_at_the_fermi_level_per_eV_per_atom": 0.085, "mean_states_per_eV_per_atom_in_ranges_from_the_fermi_level": {"−1.5 to 0 eV": 0.22, "−0.3 to 0 eV": 0.054, "0 to 0.3 eV": 0.18, "0 to 1.5 eV": 0.1}, "shares_at_the_fermi_level_percent": {"O 2p": 72, "Fe 3d": 22, "Nb 4d": 2, "the rest": 4}, "states_at_the_fermi_level_per_eV_per_atom_of_its_element": {"Sr 4d": 0.001, "Fe 3d": 0.14, "Nb 4d": 0.024, "O 2p": 0.1}}, "structure": {"cell": {"a": 5.559, "c": 6.838}, "sites": [["Sr", "1a", 0, 0, 0], ["Sr", "2d", "1/3", "2/3", 0.3216], ["Fe", "2d", "1/3", "2/3", 0.8391], ["Nb", "1b", 0, 0, 0.5], ["O", "3e", 0.5, 0, 0], ["O", "6i", 0.1668, 0.8332, 0.667]], "relaxed_in": "r²SCAN+U (U = 2.5 eV on Fe)", "starting_structure": "a calculated one from the Alexandria database"}, "ground_state": {"method": "r²SCAN+U", "program": "our DFT code", "energy_above_hull_meV_per_atom": 13, "magnetic_order": "ferromagnetic", "kind_of_order_is_decided_in_this_method": false}, "notes_on_the_results": {"notes": ["Within 1.5 eV of the Fermi level the density of states, per eV and atom and averaged over about 0.1 eV, is highest (0.66) at the lower end of that range. Unaveraged, it is under 0.002, as in a gap or a very light band, from about +0.41 to +0.91 eV.", "The remaining notes are on the crystal's structure and ground state.", "The magnetic order is undecided, since the lowest states are too close to rank with confidence.", "The Fe ions lie on a symmetry axis and, by a rough count from the net moment, may have their d level partly filled, and no run started from a Jahn–Teller distortion that alternates from ion to ion. So r²SCAN+U could have missed a gap that needs such a distortion, or an order of the orbitals or charges.", "The electrons with a U may settle in several states, and this is the lowest that a search found in this cell.", "The crystal comes out as a metal with its U, which suits insulators: a U favours moments, and an order of charges or orbitals that would open a gap can be missed."]}, "run_times": {"this_property": ["Our DFT code, r²SCAN+U single point with density of states, 2 runs (15 atoms, 320 k-points, 1,960-point k-mesh for the density of states, spin-polarised): 46 to 58 s each on 16 vCPUs (AMD EPYC).", "Of these, the runs added for the analysis of the shells (methods run: r²SCAN+U) used 15 vCPU-minutes.", "Of these, the runs added for the analysis of the Fermi level (methods run: r²SCAN+U) used 12 vCPU-minutes.", "A calculation may also rest on runs that weren't added for it."]}}